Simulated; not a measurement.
{"material": "amorphous Mg₀.₈Ti₀.₂O₁.₀₃N₀.₁₁ on InP", "family": "amorphous insulators on silicon, germanium and other cubic channels", "design": {"channel": "InP", "host": "Mg", "guest": "Ti", "share": 0.2, "nitrogen": 0.1}, "what": "one periodic stack of amorphous Mg₀.₈Ti₀.₂O₁.₀₃N₀.₁₁ and InP(001), with two interfaces", "formula": "In48Mg64Ti16N10O93P40", "method": "A stack is periodic, with two abrupt interfaces on InP(001), and has no native oxide, interlayer, hydrogen or fixed charge. Both of the channel's faces end in In. The insulator has just enough extra anions to take the electrons of the faces' cut bonds. The insulator was melted and quenched between the faces by the learned potential PET-MAD, with every mass set to 25 u, under restraints that keep the channel whole, its back bonds free of anions, the anions apart and the film unpolarised. Then r²SCAN relaxed it for up to about eight steps at one k-point, with the channel's inner planes held, and lined up the two sides by the potentials at their atoms. The insulator's edges are medians over 6 cells of the glass alone, which PET-MAD quenched and r²SCAN relaxed. They are from PBE0 with 1/ε∞ of exact exchange, in one snapshot of PET-MAD's zero-point and 300 K vibrations. The channel's edges are HSE06's at r²SCAN's lattice, with the valence edge raised as spin–orbit coupling raises r²SCAN's. The code is our DFT code, but for the channel's lattice and spin–orbit shift and the glass's ε∞, which are VASP's.", "check_against_measurements": {"summary": "This method failed its check, against internal photoemission from one group on 12 channels and photoemission from seven groups on silicon. Between channels, a change in the insulator's conduction edge over the channel's valence edge was 0.68 eV off (root mean square), where 0.5 was allowed and predicting no change gives 0.70. A change of insulator was 0.69 eV off for electrons, against 0.64, and 0.87 for holes, against 0.92. Without silica, both were about twice as far off as predicting no change. Against internal photoemission, the conduction edges of insulators other than silica lay 0.5 eV too low on silicon, on average, and 0.5 eV too high on germanium. Barriers for holes were 0.7 eV too high on average, and Al₂O₃'s and HfO₂'s on silicon 0.9 to 2.3 eV too high. Nine of the alloy channels weren't compared, SiGe among them. The channel's gap, which the barrier for electrons subtracts, is unchecked, as are the density, the permittivity and the bonds.", "properties": {}}, "caveats": ["The potential feels no long-range field, and it sets where the ions near the interface end up, and so the interface's dipole. Melting eight pairs again in r²SCAN moved their mean barriers by up to 0.7 eV, and the standard errors leave that out.", "A stack has a gap if r²SCAN gives it over 0.3 eV at its one k-point. The others are averaged in, and the mean is unsound if they are the majority.", "By our own rule, a cell is partly crystallised if its cations' strongest Bragg peak is over half a perfect crystal's. Glassy ones have 0.15 to 0.4 of it, and some lie between.", "The hybrid's gaps of these glasses can miss those of real films by about 2 eV either way. Silica's is 9.9 eV against a measured 8.9 (Afanas'ev and Stesmans, 2000)."], "this_stack": {"electron_barrier_ev": 2.085, "hole_barrier_ev": 1.895, "r2scan_gap_at_one_k_point_ev": 1.751}, "mean_of_all_stacks": {"electron_barrier_ev": 2.229, "hole_barrier_ev": 1.75, "percent_with_a_gap": 100.0}, "partly_crystallised": false, "strongest_bragg_peak_of_the_cations": 0.238, "mean_atom_of_the_channel_faces": {"bonds_to_insulator_anions": 2.375, "bonds_to_insulator_cations": 0.812, "bonds_along_the_face": 0.0, "share_with_under_four_bonds": 0.062}, "largest_force_left_ev_angstrom": 0.1, "quench_ps": 13.8, "structure_from_learned_potential": {"lattice_angstrom": [[11.81, 0.0, 0.0], [0.0, 11.81, 0.0], [0.0, 0.0, 33.345]], "sites_fractional": [["In", 0.0238, 0.9986, 0.4555], ["In", 0.2296, 0.2373, 0.4271], ["In", 0.9845, 0.495, 0.4483], ["In", 0.2757, 0.7609, 0.4506], ["In", 0.5049, 0.9787, 0.4442], ["In", 0.7754, 0.2595, 0.4339], ["In", 0.5319, 0.5276, 0.4528], ["In", 0.7595, 0.7614, 0.441], ["P", 0.12, 0.3898, 0.396], ["P", 0.3876, 0.1201, 0.4007], ["P", 0.1337, 0.8729, 0.4052], ["P", 0.3854, 0.6276, 0.4034], ["P", 0.6281, 0.3848, 0.4002], ["P", 0.8933, 0.1118, 0.3986], ["P", 0.6287, 0.8763, 0.3951], ["P", 0.8819, 0.6281, 0.3984], ["In", 0.9996, 0.2497, 0.3534], ["In", 0.2502, 0.9979, 0.3552], ["In", 0.0058, 0.7538, 0.3553], ["In", 0.2587, 0.509, 0.3551], ["In", 0.5081, 0.2572, 0.3549], ["In", 0.756, 0.0056, 0.3537], ["In", 0.4989, 0.7491, 0.3542], ["In", 0.7527, 0.5044, 0.3543], ["P", 0.125, 0.125, 0.3099], ["P", 0.375, 0.375, 0.3099], ["P", 0.125, 0.625, 0.3099], ["P", 0.375, 0.875, 0.3099], ["P", 0.625, 0.125, 0.3099], ["P", 0.875, 0.375, 0.3099], ["P", 0.625, 0.625, 0.3099], ["P", 0.875, 0.875, 0.3099], ["In", 0.0, 0.0, 0.2656], ["In", 0.25, 0.25, 0.2656], ["In", 0.0, 0.5, 0.2656], ["In", 0.25, 0.75, 0.2656], ["In", 0.5, 0.0, 0.2656], ["In", 0.75, 0.25, 0.2656], ["In", 0.5, 0.5, 0.2656], ["In", 0.75, 0.75, 0.2656], ["P", 0.125, 0.375, 0.2214], ["P", 0.375, 0.125, 0.2214], ["P", 0.125, 0.875, 0.2214], ["P", 0.375, 0.625, 0.2214], ["P", 0.625, 0.375, 0.2214], ["P", 0.875, 0.125, 0.2214], ["P", 0.625, 0.875, 0.2214], ["P", 0.875, 0.625, 0.2214], ["In", 0.0, 0.25, 0.1771], ["In", 0.25, 0.0, 0.1771], ["In", 0.0, 0.75, 0.1771], ["In", 0.25, 0.5, 0.1771], ["In", 0.5, 0.25, 0.1771], ["In", 0.75, 0.0, 0.1771], ["In", 0.5, 0.75, 0.1771], ["In", 0.75, 0.5, 0.1771], ["P", 0.125, 0.125, 0.1328], ["P", 0.375, 0.375, 0.1328], ["P", 0.125, 0.625, 0.1328], ["P", 0.375, 0.875, 0.1328], ["P", 0.625, 0.125, 0.1328], ["P", 0.875, 0.375, 0.1328], ["P", 0.625, 0.625, 0.1328], ["P", 0.875, 0.875, 0.1328], ["In", 0.9991, 0.0007, 0.0872], ["In", 0.2444, 0.2541, 0.0882], ["In", 0.002, 0.4957, 0.0864], ["In", 0.2548, 0.745, 0.0876], ["In", 0.5015, 0.9964, 0.0902], ["In", 0.7574, 0.244, 0.0881], ["In", 0.4978, 0.5073, 0.0861], ["In", 0.7497, 0.7478, 0.0874], ["P", 0.1191, 0.3657, 0.0396], ["P", 0.3755, 0.1239, 0.0489], ["P", 0.129, 0.8735, 0.0454], ["P", 0.372, 0.6281, 0.0348], ["P", 0.6283, 0.372, 0.047], ["P", 0.8773, 0.1213, 0.0385], ["P", 0.6121, 0.8642, 0.0433], ["P", 0.868, 0.6181, 0.0406], ["In", 0.0088, 0.23, 0.9855], ["In", 0.2709, 0.9936, 0.0017], ["In", 0.0165, 0.7321, 0.0036], ["In", 0.254, 0.4762, 0.9912], ["In", 0.5028, 0.2433, 0.0054], ["In", 0.7126, 0.0157, 0.0046], ["In", 0.4657, 0.7899, 0.9882], ["In", 0.76, 0.466, 0.9978], ["Mg", 0.3362, 0.5853, 0.7962], ["Mg", 0.7817, 0.6515, 0.6127], ["O", 0.1845, 0.6668, 0.7977], ["O", 0.1331, 0.4885, 0.7016], ["O", 0.7724, 0.4551, 0.8898], ["O", 0.9106, 0.7239, 0.6371], ["O", 0.3301, 0.101, 0.9128], ["Mg", 0.7485, 0.0381, 0.5009], ["Ti", 0.7534, 0.5688, 0.5138], ["O", 0.7611, 0.1441, 0.8848], ["Mg", 0.5053, 0.179, 0.783], ["Mg", 0.4547, 0.1773, 0.8789], ["O", 0.9601, 0.1974, 0.9259], ["O", 0.3342, 0.3185, 0.7011], ["O", 0.9297, 0.0773, 0.5016], ["Mg", 0.2024, 0.3219, 0.5675], ["O", 0.394, 0.72, 0.8318], ["Mg", 0.9146, 0.0556, 0.8876], ["Mg", 0.7911, 0.7669, 0.8479], ["O", 0.2343, 0.8707, 0.9542], ["Mg", 0.2398, 0.2413, 0.7412], ["O", 0.9261, 0.6673, 0.8498], ["O", 0.4911, 0.3226, 0.8987], ["Mg", 0.7943, 0.2435, 0.6635], ["O", 0.0873, 0.8708, 0.8234], ["O", 0.3967, 0.7813, 0.5669], ["Mg", 0.2717, 0.2461, 0.6524], ["Mg", 0.6116, 0.8426, 0.9022], ["Mg", 0.9091, 0.7385, 0.6943], ["N", 0.0415, 0.601, 0.5772], ["O", 0.1646, 0.306, 0.7876], ["O", 0.0541, 0.4802, 0.887], ["O", 0.3148, 0.9236, 0.8587], ["O", 0.5045, 0.0772, 0.5957], ["Mg", 0.6143, 0.1078, 0.6872], ["Mg", 0.5553, 0.7063, 0.5796], ["O", 0.462, 0.7879, 0.9229], ["Mg", 0.1311, 0.981, 0.6263], ["Mg", 0.7269, 0.3203, 0.5203], ["Mg", 0.5991, 0.5542, 0.6593], ["Mg", 0.8202, 0.1999, 0.8276], ["Mg", 0.2157, 0.0721, 0.5131], ["O", 0.3235, 0.6162, 0.7336], ["Ti", 0.6102, 0.5692, 0.7547], ["Mg", 0.7212, 0.7842, 0.7552], ["Ti", 0.3638, 0.9984, 0.7321], ["O", 0.2768, 0.0785, 0.6261], ["Ti", 0.6722, 0.5615, 0.9078], ["Mg", 0.1531, 0.6303, 0.7394], ["Mg", 0.6532, 0.0834, 0.9244], ["Mg", 0.9968, 0.3423, 0.7967], ["N", 0.9563, 0.8164, 0.5541], ["O", 0.2653, 0.4721, 0.5687], ["O", 0.346, 0.1212, 0.7626], ["Mg", 0.3226, 0.7419, 0.6224], ["Mg", 0.9558, 0.1533, 0.7331], ["O", 0.6574, 0.6497, 0.4728], ["N", 0.2947, 0.4589, 0.8425], ["O", 0.2332, 0.9546, 0.7053], ["O", 0.8536, 0.8141, 0.7897], ["Ti", 0.2663, 0.3113, 0.8291], ["O", 0.2076, 0.713, 0.5057], ["O", 0.2899, 0.5774, 0.637], ["O", 0.4639, 0.4643, 0.6612], ["O", 0.6687, 0.9765, 0.6499], ["Mg", 0.2028, 0.0538, 0.8734], ["Mg", 0.4713, 0.4431, 0.9366], ["O", 0.4065, 0.8575, 0.4786], ["Mg", 0.7603, 0.3869, 0.5968], ["Ti", 0.3581, 0.1394, 0.5824], ["Mg", 0.1499, 0.5148, 0.6123], ["O", 0.9804, 0.5035, 0.8015], ["O", 0.1577, 0.365, 0.9423], ["O", 0.0658, 0.9868, 0.8935], ["N", 0.3816, 0.29, 0.6042], ["O", 0.6622, 0.13, 0.8044], ["O", 0.8904, 0.0474, 0.8253], ["O", 0.6015, 0.8605, 0.5595], ["Ti", 0.4018, 0.958, 0.9139], ["Mg", 0.8256, 0.8292, 0.9323], ["O", 0.034, 0.0607, 0.5867], ["O", 0.173, 0.8228, 0.6049], ["Mg", 0.0911, 0.9576, 0.9485], ["O", 0.8512, 0.8935, 0.8792], ["Mg", 0.4154, 0.7506, 0.7198], ["Mg", 0.5191, 0.4335, 0.5363], ["Mg", 0.826, 0.9721, 0.677], ["O", 0.8896, 0.3908, 0.9639], ["Ti", 0.9619, 0.9782, 0.5479], ["Ti", 0.4666, 0.9022, 0.5315], ["O", 0.6282, 0.2519, 0.6566], ["N", 0.5333, 0.0077, 0.8868], ["O", 0.8764, 0.2474, 0.7728], ["Ti", 0.804, 0.4856, 0.6964], ["O", 0.7086, 0.6365, 0.7915], ["Mg", 0.7295, 0.1926, 0.7541], ["O", 0.4621, 0.0414, 0.6935], ["N", 0.658, 0.4647, 0.716], ["O", 0.8599, 0.6041, 0.7246], ["O", 0.8217, 0.4471, 0.5458], ["N", 0.1774, 0.7137, 0.8796], ["O", 0.6315, 0.6967, 0.6327], ["Mg", 0.3989, 0.6571, 0.8902], ["N", 0.1229, 0.3366, 0.6305], ["O", 0.9246, 0.3105, 0.8529], ["Mg", 0.2074, 0.7104, 0.9396], ["O", 0.0051, 0.9508, 0.6671], ["O", 0.7239, 0.7132, 0.9063], ["O", 0.3784, 0.3399, 0.9742], ["Mg", 0.773, 0.8249, 0.5385], ["O", 0.4337, 0.9622, 0.9712], ["O", 0.5791, 0.2176, 0.7338], ["Mg", 0.5631, 0.6609, 0.8296], ["O", 0.801, 0.1213, 0.7035], ["O", 0.7986, 0.8814, 0.4823], ["Ti", 0.0638, 0.3612, 0.6821], ["O", 0.9053, 0.345, 0.467], ["O", 0.6294, 0.1533, 0.9761], ["O", 0.5031, 0.5283, 0.7912], ["Ti", 0.2253, 0.7855, 0.8361], ["O", 0.0941, 0.5147, 0.4965], ["O", 0.7729, 0.8341, 0.7033], ["Mg", 0.0848, 0.5934, 0.8397], ["O", 0.7229, 0.6651, 0.5561], ["Mg", 0.89, 0.6349, 0.7878], ["Ti", 0.9593, 0.9328, 0.7985], ["O", 0.0965, 0.2284, 0.7087], ["Ti", 0.0825, 0.913, 0.7131], ["O", 0.419, 0.2564, 0.8252], ["O", 0.5651, 0.0017, 0.5015], ["Mg", 0.5195, 0.3307, 0.696], ["Mg", 0.0381, 0.6757, 0.5181], ["Mg", 0.5535, 0.2424, 0.6067], ["Mg", 0.2324, 0.8398, 0.5461], ["Mg", 0.2577, 0.5457, 0.5147], ["O", 0.9004, 0.3619, 0.6899], ["Mg", 0.4253, 0.9766, 0.6425], ["O", 0.2765, 0.1987, 0.5404], ["O", 0.4951, 0.5397, 0.5824], ["O", 0.1101, 0.9468, 0.5139], ["N", 0.541, 0.5607, 0.8787], ["Mg", 0.9891, 0.4605, 0.5418], ["O", 0.1111, 0.6053, 0.9721], ["O", 0.7166, 0.1923, 0.486], ["Mg", 0.9996, 0.2326, 0.4966], ["O", 0.3256, 0.5605, 0.934], ["O", 0.6248, 0.33, 0.5665], ["O", 0.4262, 0.8171, 0.6627], ["O", 0.7603, 0.5042, 0.6418], ["O", 0.0607, 0.7593, 0.7194], ["Mg", 0.4741, 0.417, 0.85], ["O", 0.1333, 0.1512, 0.4681], ["Mg", 0.3115, 0.4921, 0.6932], ["O", 0.7089, 0.936, 0.9474], ["Mg", 0.2604, 0.2286, 0.9455], ["Mg", 0.8273, 0.2966, 0.9083], ["O", 0.5789, 0.7027, 0.7264], ["O", 0.4213, 0.8824, 0.7629], ["O", 0.6466, 0.4516, 0.4977], ["O", 0.192, 0.2272, 0.8685], ["O", 0.6226, 0.8301, 0.8375], ["Mg", 0.0159, 0.8224, 0.8786], ["O", 0.8892, 0.6133, 0.493], ["O", 0.0464, 0.3041, 0.5464], ["O", 0.7972, 0.9902, 0.5577], ["Mg", 0.9988, 0.2281, 0.5962], ["Mg", 0.6251, 0.8197, 0.6707], ["O", 0.1534, 0.1097, 0.9731], ["Mg", 0.9057, 0.487, 0.8573], ["O", 0.8485, 0.2574, 0.6109], ["Ti", 0.0219, 0.7425, 0.5982], ["Mg", 0.6581, 0.992, 0.5918], ["Mg", 0.22, 0.4755, 0.898], ["N", 0.0067, 0.9957, 0.7507], ["O", 0.6251, 0.5104, 0.958], ["O", 0.9799, 0.825, 0.9514], ["Mg", 0.024, 0.4808, 0.946], ["O", 0.3379, 0.9889, 0.5446], ["Mg", 0.6971, 0.0142, 0.8452], ["Mg", 0.4561, 0.8788, 0.8252], ["O", 0.409, 0.4917, 0.4959], ["Ti", 0.3869, 0.4674, 0.6098], ["Mg", 0.0552, 0.298, 0.8907]]}, "structure_after_r2scan": {"lattice_angstrom": [[11.81, 0.0, 0.0], [0.0, 11.81, 0.0], [0.0, 0.0, 33.345]], "sites_fractional": [["In", 0.0173, 0.9981, 0.4564], ["In", 0.2253, 0.2365, 0.4289], ["In", 0.9785, 0.4936, 0.4486], ["In", 0.2695, 0.759, 0.4517], ["In", 0.4984, 0.9782, 0.4465], ["In", 0.7715, 0.2577, 0.4342], ["In", 0.524, 0.5263, 0.4536], ["In", 0.7523, 0.7603, 0.4415], ["P", 0.1175, 0.3888, 0.3968], ["P", 0.3837, 0.1202, 0.4019], ["P", 0.1299, 0.873, 0.4062], ["P", 0.3813, 0.6274, 0.4038], ["P", 0.6249, 0.3847, 0.4008], ["P", 0.8907, 0.111, 0.3988], ["P", 0.6233, 0.8784, 0.3962], ["P", 0.8784, 0.6288, 0.3991], ["In", 0.9986, 0.2485, 0.3538], ["In", 0.2487, 0.9969, 0.356], ["In", 0.0047, 0.7528, 0.3557], ["In", 0.257, 0.5069, 0.3555], ["In", 0.5066, 0.2559, 0.3554], ["In", 0.7537, 0.0038, 0.3541], ["In", 0.4974, 0.7484, 0.3548], ["In", 0.7509, 0.503, 0.3548], ["P", 0.125, 0.125, 0.3099], ["P", 0.375, 0.375, 0.3099], ["P", 0.125, 0.625, 0.3099], ["P", 0.375, 0.875, 0.3099], ["P", 0.625, 0.125, 0.3099], ["P", 0.875, 0.375, 0.3099], ["P", 0.625, 0.625, 0.3099], ["P", 0.875, 0.875, 0.3099], ["In", 0.0, 0.0, 0.2656], ["In", 0.25, 0.25, 0.2656], ["In", 0.0, 0.5, 0.2656], ["In", 0.25, 0.75, 0.2656], ["In", 0.5, 0.0, 0.2656], ["In", 0.75, 0.25, 0.2656], ["In", 0.5, 0.5, 0.2656], ["In", 0.75, 0.75, 0.2656], ["P", 0.125, 0.375, 0.2214], ["P", 0.375, 0.125, 0.2214], ["P", 0.125, 0.875, 0.2214], ["P", 0.375, 0.625, 0.2214], ["P", 0.625, 0.375, 0.2214], ["P", 0.875, 0.125, 0.2214], ["P", 0.625, 0.875, 0.2214], ["P", 0.875, 0.625, 0.2214], ["In", 0.0, 0.25, 0.1771], ["In", 0.25, 0.0, 0.1771], ["In", 0.0, 0.75, 0.1771], ["In", 0.25, 0.5, 0.1771], ["In", 0.5, 0.25, 0.1771], ["In", 0.75, 0.0, 0.1771], ["In", 0.5, 0.75, 0.1771], ["In", 0.75, 0.5, 0.1771], ["P", 0.125, 0.125, 0.1328], ["P", 0.375, 0.375, 0.1328], ["P", 0.125, 0.625, 0.1328], ["P", 0.375, 0.875, 0.1328], ["P", 0.625, 0.125, 0.1328], ["P", 0.875, 0.375, 0.1328], ["P", 0.625, 0.625, 0.1328], ["P", 0.875, 0.875, 0.1328], ["In", 0.9975, 0.002, 0.0873], ["In", 0.2429, 0.2555, 0.0881], ["In", 0.0004, 0.4974, 0.0861], ["In", 0.2541, 0.7452, 0.0873], ["In", 0.5001, 0.9976, 0.0899], ["In", 0.7561, 0.2449, 0.0879], ["In", 0.4959, 0.5093, 0.0859], ["In", 0.7485, 0.7492, 0.0877], ["P", 0.1167, 0.367, 0.04], ["P", 0.3736, 0.1255, 0.049], ["P", 0.1276, 0.8752, 0.046], ["P", 0.3719, 0.63, 0.0347], ["P", 0.6253, 0.3728, 0.0474], ["P", 0.8761, 0.1229, 0.0385], ["P", 0.6109, 0.8644, 0.0437], ["P", 0.8655, 0.6204, 0.0408], ["In", 0.0057, 0.2352, 0.9859], ["In", 0.2674, 0.9957, 0.0019], ["In", 0.0144, 0.735, 0.0041], ["In", 0.2506, 0.4794, 0.9919], ["In", 0.4992, 0.2457, 0.0053], ["In", 0.709, 0.0183, 0.0056], ["In", 0.4662, 0.7932, 0.9888], ["In", 0.756, 0.4685, 0.9985], ["Mg", 0.3303, 0.5864, 0.7971], ["Mg", 0.7724, 0.6495, 0.6129], ["O", 0.1786, 0.668, 0.7991], ["O", 0.1214, 0.4886, 0.7032], ["O", 0.7695, 0.4572, 0.8924], ["O", 0.8998, 0.723, 0.6381], ["O", 0.3266, 0.1035, 0.9144], ["Mg", 0.7388, 0.0368, 0.5016], ["Ti", 0.7439, 0.5674, 0.5144], ["O", 0.7564, 0.146, 0.8858], ["Mg", 0.4991, 0.1795, 0.7843], ["Mg", 0.4516, 0.1786, 0.8803], ["O", 0.9559, 0.2017, 0.9267], ["O", 0.3226, 0.3177, 0.7022], ["O", 0.9207, 0.0767, 0.502], ["Mg", 0.192, 0.3203, 0.5679], ["O", 0.3881, 0.7206, 0.8337], ["Mg", 0.9106, 0.0596, 0.8884], ["Mg", 0.7854, 0.769, 0.8491], ["O", 0.2289, 0.8741, 0.9546], ["Mg", 0.2297, 0.241, 0.7425], ["O", 0.9184, 0.6696, 0.8512], ["O", 0.4938, 0.3219, 0.9009], ["Mg", 0.7836, 0.243, 0.6641], ["O", 0.0805, 0.8719, 0.8249], ["O", 0.3858, 0.7781, 0.5679], ["Mg", 0.2584, 0.2447, 0.654], ["Mg", 0.6069, 0.8449, 0.9027], ["Mg", 0.8992, 0.739, 0.6955], ["N", 0.0293, 0.5998, 0.5778], ["O", 0.1587, 0.3096, 0.7891], ["O", 0.0483, 0.483, 0.8877], ["O", 0.3093, 0.9246, 0.8603], ["O", 0.4926, 0.0749, 0.5978], ["Mg", 0.6031, 0.1066, 0.6876], ["Mg", 0.5443, 0.7051, 0.5813], ["O", 0.4583, 0.7895, 0.9238], ["Mg", 0.1179, 0.9792, 0.6263], ["Mg", 0.7128, 0.3179, 0.5202], ["Mg", 0.5879, 0.5477, 0.656], ["Mg", 0.8144, 0.2018, 0.8279], ["Mg", 0.2078, 0.0686, 0.5137], ["O", 0.3139, 0.6164, 0.7345], ["Ti", 0.6035, 0.5748, 0.7541], ["Mg", 0.7112, 0.7908, 0.7578], ["Ti", 0.3549, 0.9994, 0.7347], ["O", 0.2638, 0.0762, 0.6277], ["Ti", 0.6676, 0.5636, 0.9092], ["Mg", 0.1444, 0.6311, 0.7409], ["Mg", 0.6484, 0.0856, 0.9253], ["Mg", 0.9903, 0.3452, 0.7969], ["N", 0.9455, 0.816, 0.5552], ["O", 0.2551, 0.4707, 0.5694], ["O", 0.338, 0.1233, 0.7648], ["Mg", 0.3096, 0.739, 0.6231], ["Mg", 0.947, 0.1542, 0.7337], ["O", 0.6505, 0.6477, 0.4731], ["N", 0.2931, 0.4587, 0.8444], ["O", 0.2239, 0.9553, 0.7086], ["O", 0.8457, 0.8175, 0.7914], ["Ti", 0.2625, 0.3125, 0.8301], ["O", 0.1981, 0.7118, 0.5065], ["O", 0.2769, 0.5744, 0.638], ["O", 0.4512, 0.4623, 0.6622], ["O", 0.6605, 0.9747, 0.6515], ["Mg", 0.1987, 0.0559, 0.8747], ["Mg", 0.4676, 0.4442, 0.9379], ["O", 0.3988, 0.856, 0.4801], ["Mg", 0.7492, 0.383, 0.5966], ["Ti", 0.3465, 0.1374, 0.5844], ["Mg", 0.1382, 0.5126, 0.6125], ["O", 0.9724, 0.5066, 0.8021], ["O", 0.1529, 0.3686, 0.9433], ["O", 0.0606, 0.9904, 0.8946], ["N", 0.3693, 0.2879, 0.6059], ["O", 0.6572, 0.131, 0.8055], ["O", 0.8854, 0.0498, 0.8264], ["O", 0.5909, 0.8584, 0.5615], ["Ti", 0.3977, 0.9603, 0.9148], ["Mg", 0.8197, 0.8322, 0.9336], ["O", 0.0221, 0.0592, 0.5872], ["O", 0.1609, 0.8209, 0.6057], ["Mg", 0.0858, 0.9615, 0.9495], ["O", 0.8425, 0.8975, 0.8804], ["Mg", 0.4052, 0.7513, 0.7206], ["Mg", 0.5079, 0.4339, 0.5375], ["Mg", 0.8173, 0.9725, 0.6783], ["O", 0.8879, 0.3944, 0.966], ["Ti", 0.9503, 0.977, 0.5483], ["Ti", 0.4561, 0.8994, 0.5331], ["O", 0.6173, 0.2513, 0.6573], ["N", 0.5281, 0.0088, 0.8881], ["O", 0.8691, 0.2494, 0.7734], ["Ti", 0.7934, 0.4868, 0.6957], ["O", 0.7022, 0.6388, 0.7922], ["Mg", 0.7222, 0.1928, 0.7545], ["O", 0.4523, 0.0387, 0.6952], ["N", 0.6472, 0.4675, 0.7153], ["O", 0.849, 0.6035, 0.7246], ["O", 0.8101, 0.4441, 0.546], ["N", 0.1701, 0.7151, 0.8808], ["O", 0.623, 0.6956, 0.6342], ["Mg", 0.3974, 0.6582, 0.8914], ["N", 0.1116, 0.3369, 0.6316], ["O", 0.9191, 0.3125, 0.8535], ["Mg", 0.2048, 0.7141, 0.9405], ["O", 0.9955, 0.9512, 0.6684], ["O", 0.7186, 0.7152, 0.9085], ["O", 0.3734, 0.342, 0.975], ["Mg", 0.761, 0.8241, 0.5395], ["O", 0.4297, 0.9633, 0.9725], ["O", 0.5709, 0.2164, 0.7346], ["Mg", 0.5574, 0.6615, 0.8298], ["O", 0.7932, 0.1219, 0.7045], ["O", 0.7885, 0.8795, 0.4838], ["Ti", 0.0529, 0.3618, 0.6832], ["O", 0.8995, 0.3436, 0.4675], ["O", 0.6273, 0.1559, 0.9771], ["O", 0.4968, 0.5346, 0.7906], ["Ti", 0.2199, 0.7858, 0.8377], ["O", 0.0856, 0.5132, 0.4973], ["O", 0.766, 0.8359, 0.7058], ["Mg", 0.0751, 0.5983, 0.8404], ["O", 0.7131, 0.6638, 0.5566], ["Mg", 0.8797, 0.6362, 0.7878], ["Ti", 0.9532, 0.934, 0.7998], ["O", 0.0866, 0.2297, 0.7101], ["Ti", 0.0729, 0.9133, 0.7143], ["O", 0.4159, 0.2575, 0.8271], ["O", 0.5565, 0.0003, 0.504], ["Mg", 0.5096, 0.3303, 0.6972], ["Mg", 0.0281, 0.6751, 0.5184], ["Mg", 0.5416, 0.2405, 0.6077], ["Mg", 0.2212, 0.8381, 0.5467], ["Mg", 0.248, 0.5451, 0.5155], ["O", 0.8889, 0.3617, 0.6903], ["Mg", 0.4094, 0.9736, 0.6447], ["O", 0.2642, 0.1947, 0.5422], ["O", 0.487, 0.5372, 0.5849], ["O", 0.1009, 0.9447, 0.5143], ["N", 0.5381, 0.5609, 0.8795], ["Mg", 0.9769, 0.4594, 0.5414], ["O", 0.1079, 0.6089, 0.9727], ["O", 0.7067, 0.1905, 0.4854], ["Mg", 0.9926, 0.231, 0.4972], ["O", 0.3218, 0.5628, 0.9347], ["O", 0.6122, 0.3268, 0.567], ["O", 0.4108, 0.8143, 0.6634], ["O", 0.7504, 0.5016, 0.6407], ["O", 0.0499, 0.7601, 0.7214], ["Mg", 0.4711, 0.4157, 0.8522], ["O", 0.1265, 0.1495, 0.4691], ["Mg", 0.3, 0.4918, 0.6943], ["O", 0.7029, 0.9382, 0.9487], ["Mg", 0.2552, 0.2317, 0.9464], ["Mg", 0.8219, 0.2973, 0.9084], ["O", 0.5706, 0.7119, 0.7284], ["O", 0.4126, 0.8833, 0.765], ["O", 0.6348, 0.4513, 0.4989], ["O", 0.1889, 0.23, 0.87], ["O", 0.6168, 0.8301, 0.8384], ["Mg", 0.0101, 0.8258, 0.8802], ["O", 0.8805, 0.6108, 0.4943], ["O", 0.036, 0.3039, 0.5472], ["O", 0.7865, 0.9894, 0.5586], ["Mg", 0.9876, 0.2273, 0.5966], ["Mg", 0.6187, 0.8171, 0.6729], ["O", 0.1487, 0.113, 0.9741], ["Mg", 0.8994, 0.4887, 0.8581], ["O", 0.8371, 0.2545, 0.6114], ["Ti", 0.0107, 0.741, 0.5989], ["Mg", 0.6471, 0.9905, 0.5933], ["Mg", 0.2145, 0.4806, 0.8985], ["N", 0.9986, 0.9973, 0.752], ["O", 0.6193, 0.5139, 0.9593], ["O", 0.9746, 0.8285, 0.9523], ["Mg", 0.0199, 0.4845, 0.9469], ["O", 0.3271, 0.9853, 0.5461], ["Mg", 0.6969, 0.0142, 0.8458], ["Mg", 0.4496, 0.8794, 0.8261], ["O", 0.3994, 0.4922, 0.4967], ["Ti", 0.375, 0.4649, 0.6111], ["Mg", 0.0507, 0.3017, 0.8911]]}, "definitions": "The barrier for holes is the channel's valence edge less the insulator's, and that for electrons is the insulator's conduction edge less the channel's. By our own rule, the glass's valence edge passes over one filled level for every 20 anions, which in oxides usually puts it 0.2 to 0.7 eV under the highest, and with nitrogen can put it further. Its conduction edge passes over up to as many empty levels that are spread over fewer than ten atoms.", "run_times": ["r²SCAN and HSE06 on the channel's crystal in our DFT code (8 atoms): 28 s on 16 vCPUs (AMD EPYC).", "melt, quench and vibrations of the glass with PET-MAD, 6 runs (118 atoms): 1,181 to 2,520 s each on 4 vCPUs (AMD EPYC, Intel Xeon).", "r²SCAN relaxation of the glass in our DFT code, 6 runs (118 atoms): 210 to 645 s each on 16 vCPUs (AMD EPYC, Intel Xeon).", "levels of the glass in our DFT code, once with HSE06 and twice with dielectric-dependent PBE0, 6 runs (118 atoms): 359 to 879 s each on 16 vCPUs (AMD EPYC, Intel Xeon).", "melt and quench of the insulator on the channel with PET-MAD, 10 runs (271 atoms): 895 to 1,420 s each on 16 vCPUs (AMD EPYC, Intel Xeon).", "r²SCAN relaxation of the stack in our DFT code, 10 runs (271 atoms): 214 to 830 s each on 16 vCPUs (AMD EPYC, Intel Xeon)."]}